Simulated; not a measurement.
{"formula": "La2O2Te", "space_group": "P6_3/mmc", "property": "lattice thermal conductivity", "of": {"temperature_K": 600}, "method": {"name": "the phonons' Boltzmann equation with three-phonon, four-phonon and isotope scattering, and wave-like tunnelling between branches, on forces from r²SCAN", "program": "The DFT code, phono3py 4.13 and FourPhonon 1.3, with our own scripts for the force constants", "known_error": "In our test of r²SCAN near 300 K on 7 crystals with such strongly damped phonons, it was typically a factor of 1.4 from the measured value, and mostly too low."}, "notes": ["The crystal is taken as perfectly ordered, and any mixing of its elements on one kind of site, as in a solid solution, would usually lower the conductivity, and greatly if their masses differ widely.", "The conductivity is a mean over directions, for the perfect lattice as it is at 0 K, whether or not that survives to this temperature.", "The force constants were fitted to the forces in 68 randomly displaced supercells, with Born charges found by perturbation theory with r²SCAN.", "The strongest bonds set the cubic forces' share, which says little of a loosely held atom.", "The carriers' medians are weighted by the heat that each mode carries, and that of the free path needn't be the product of the other two. These medians follow whichever modes still carry the heat, so more scattering can raise them.", "Branches are counted from the lowest at each wavevector.", "The phonons' mesh has 1,125 wavevectors, and a listed mode's share of the heat is that of all its equivalent wavevectors together. The modes nearest Γ also stand for the longer waves that the mesh misses, so their shares, and those of the lowest frequencies, depend on the mesh.", "Tunnelling between branches is in the conductivity, and is left out of the shares of the heat and of the medians.", "Wavevectors q are in the reciprocal axes of the conventional cell.", "The values leave out spin–orbit coupling.", "The remaining notes are on the crystal's structure and ground state.", "The gap in r²SCAN is typically 20 to 30% too narrow, by our tests.", "With spin–orbit coupling a gap in r²SCAN is usually too narrow, so it needn't be nearer the real one than the gap without."], "caution": "Some of these results are doubtful; see the notes after them.", "values": {"conductivity_W_per_m_K": 3.5, "conductivity_by_axis_W_per_m_K": {"a": 3.5, "b": 3.5, "c": 3.6}, "isotopically_pure_conductivity_W_per_m_K": 3.5, "conductivity_in_100_nm_grains_W_per_m_K": 2.7, "conductivity_by_axis_within_one_100_nm_grain_W_per_m_K": {"a": 2.6, "b": 2.6, "c": 2.8}, "frequency_below_which_heat_is_carried_in_100_nm_grains_cm-1": {"50%": 71, "90%": 121}, "percent_of_heat_by_the_lowest_three_branches_in_100_nm_grains": 49, "lattice_thermal_diffusivity_mm2_per_s": 2.0, "isochoric_heat_capacity_MJ_per_m3_K": 1.78, "heat_carriers": {"median_free_path_nm": 18, "median_speed_km_per_s": 2.4, "median_lifetime_ps": 7.0, "percent_of_heat_capacity_that_carries_half_the_heat": 1.9}, "frequency_below_which_heat_is_carried_cm-1": {"50%": 59, "90%": 110}, "percent_of_heat_by_frequency_cm-1": {"0 to 20": 12, "20 to 40": 20, "40 to 60": 19, "60 to 80": 18, "80 to 100": 18, "100 to 120": 6, "120 to 140": 2, "140 to 160": 1, "over 160": 4}, "percent_of_heat_by_branch": {"1": 23, "2": 16, "3": 18, "4": 8, "5": 10, "6": 5, "7 to 30": 21}, "modes_that_carry_the_most_heat": [{"branch": 3, "at": "q = (1/15, 0, 0)", "equivalent_wavevectors": 6, "frequency_cm-1": 28, "speed_km_per_s": 4.4, "lifetime_ps": 37, "percent_of_heat": 4.2}, {"branch": 1, "at": "q = (1/15, 0, 0)", "equivalent_wavevectors": 6, "frequency_cm-1": 15, "speed_km_per_s": 2.3, "lifetime_ps": 130, "percent_of_heat": 4.1}, {"branch": 2, "at": "q = (1/15, 0, 1/5)", "equivalent_wavevectors": 12, "frequency_cm-1": 20, "speed_km_per_s": 2.6, "lifetime_ps": 51, "percent_of_heat": 3.3}, {"branch": 3, "at": "q = (1/15, 0, 1/5)", "equivalent_wavevectors": 12, "frequency_cm-1": 36, "speed_km_per_s": 4.7, "lifetime_ps": 14, "percent_of_heat": 3.0}, {"branch": 1, "at": "q = (1/15, 0, 1/5)", "equivalent_wavevectors": 12, "frequency_cm-1": 19, "speed_km_per_s": 2.5, "lifetime_ps": 37, "percent_of_heat": 2.3}, {"branch": 3, "at": "q = (0, 0, 1/5)", "equivalent_wavevectors": 2, "frequency_cm-1": 22, "speed_km_per_s": 5.1, "lifetime_ps": 54, "percent_of_heat": 1.9}, {"branch": 5, "at": "q = (1/15, 0, 2/5)", "equivalent_wavevectors": 12, "frequency_cm-1": 53, "speed_km_per_s": 4.7, "lifetime_ps": 10, "percent_of_heat": 1.6}, {"branch": 2, "at": "q = (1/15, 0, 0)", "equivalent_wavevectors": 6, "frequency_cm-1": 18, "speed_km_per_s": 2.9, "lifetime_ps": 25, "percent_of_heat": 1.2}], "heat_capacity_weighted_anharmonic_linewidth_percent_of_frequency": 5.1, "cubic_forces_at_classical_thermal_displacements_percent_of_harmonic": 21, "four_phonon_percent_of_heat_carrying_phonons_scattering": 10, "tunnelling_percent_of_conductivity": 7}, "structure": {"cell": {"a": 4.151, "c": 15.225}, "sites": [["La", "4f", "1/3", "2/3", 0.0985], ["O", "4f", "1/3", "2/3", 0.5585], ["Te", "2b", 0, 0, 0.25]], "relaxed_in": "r²SCAN", "starting_structure": "a guess, made by putting other elements into another crystal's structure, and relaxing or resizing it with learned potentials"}, "ground_state": {"method": "r²SCAN", "program": "dft", "energy_above_hull_meV_per_atom": 115, "magnetic_order": "none"}, "notes_on_the_results": {"notes": ["The conductivity would be 12% higher without four-phonon scattering, and 1% lower in the relaxation-time approximation.", "Our own correction for the longest sound waves, which phono3py's mesh samples poorly, gives 9% of the conductivity.", "The grains' walls are taken to scatter every phonon. The conductivity in grains includes 0.24 W/(m K) of tunnelling, which was calculated again with the walls' scattering added to the modes' widths. The values by axis within one grain include tunnelling.", "Tunnelling isn't calculated again for the mean values without four-phonon scattering and with one isotope of each element, but is held at 0.24 W/(m K).", "By the fitted force constants, the lowest optical mode at Γ is 55 cm⁻¹, moving the atoms mostly perpendicular to c, with 92% of its kinetic energy on La; and the lowest mode of the waves that double the cell, at A, is 31 cm⁻¹, moving the atoms mostly perpendicular to c, with 66% of its kinetic energy on La and 28% on Te. Under 40 cm⁻¹ the fit can be off by tens of cm⁻¹, and can hide a weak instability. A mode can be low because its atoms are heavy, so these shares needn't show which atom is held most loosely.", "At 600 K its phonons are strongly damped. Heat then also shifts their frequencies, which is left out, and can change the value by a third or more.", "A separate calculation of its harmonic spectrum, by frozen waves, found no imaginary mode at its own wavevectors.", "The remaining notes are on the crystal's structure and ground state.", "The crystal lies 115 meV per atom above another structure of this formula, a measured one (COD 1522145) in space group I4/mmm."]}, "run_times": {"this_property": ["Drawing of randomly displaced supercells: 1 s on 4 vCPUs (AMD EPYC).", "r²SCAN single point, 44 runs: from 10 s (50 atoms, 6 k-points) to 52 s (50 atoms, 24 k-points) on 16 vCPUs, summing to 15 min.", "r²SCAN single point, 28 runs: from 34 s (30 atoms, 9 k-points) to 53 s (40 atoms, 6 k-points) on 4 vCPUs (Intel Xeon), summing to 21 min.", "r²SCAN DFPT permittivity and Born charges with their ground state (10 atoms, 128 k-points, further k-points of its own for the field's response): 37 s on 16 vCPUs (Intel Xeon).", "phono3py and FourPhonon, phonon Boltzmann transport with three-phonon scattering and randomly sampled four-phonon processes, after a fit of force constants to given forces (10 atoms, 1,125 three-phonon q-points): 2.9 min on 16 vCPUs (Intel Xeon).", "Together these used 6.3 vCPU-hours."]}}